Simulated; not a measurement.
{"material": "amorphous SiO₂/largely crystalline HfO₂ with an oxide layer of 75% Pr and 25% P", "family": "dipole layers between amorphous silica and largely crystalline hafnia", "design": {"dopant": "Pr", "codopant": "P", "share": 25}, "added_cations_1e14_per_cm2": {"P": 1.81, "Pr": 5.44}, "method": "Learned potentials made this structure. NEP89 quenched the two films, and PET-MAD relaxed them, and then, with every mass set to 25 u, melted the middle of the stack at 5000 K, held it at 3200 K for 4.5 ps, cooled it to 1400 K in 9 ps and then to 100 K, and relaxed it. r²SCAN in our DFT code at 500 eV (PAW, Γ point, dipole correction) then relaxed it for up to 12 steps, towards 0.12 eV/Å. Atoms tagged 0 stayed where the potentials put them, and those tagged 2 moved as one body. The undoped stacks' and crystalline oxides' values were calculated beforehand in our DFT code, with the same PAW files. A threshold shift is the vacuum step of a blank, which is the same stack with a layer of HfO₂, less this stack's. The learned potential is poor for open 4f shells, so it melted La in place of Pr, and only the DFT relaxation tells the two apart. There Pr is trivalent, with its 4f electrons held in the core, so their levels are left out of the gap. In trials with P alone, no chain of bonds joined the silica to the hafnia in 3 of 16 cells. The shift of such a cell is that of two separate faces with the oxide between them, and not of a bonded gate stack.", "check_against_measurements": "This method missed its check: for six elements, differences between mean shifts were 0.32 V off, where 0.25 was allowed and predicting no change gives 0.44. That supports a large change's direction, and not its size. The other quantities are unchecked. No measured shift was compared for P. No measured shift was compared for Pr.", "limits": "There is no silicon channel, gate metal or fixed charge, and the layer was put at the interface by hand. The potentials have no explicit long-range electrostatics. PET-MAD's energies favour large dipoles more than r²SCAN's do, so it probably exaggerates differences between layers. The slab's free faces can set its gap. The melt's height is fixed by an assumed volume for each oxide, which the added thickness mostly repeats.", "note": "This is one small glass. Its step scatters from glass to glass by 0.6 to 1.2 V, depending on the layer, so only the mean of many is a prediction. A state's shares are as our DFT code divides it among the atoms, and another division would give other shares.", "caution": "Some of these results are doubtful; see the notes after them.", "zero_of_the_shifts": "The blank only adds HfO₂ to HfO₂, which should shift nothing, yet its vacuum step lies 0.26 ± 0.05 V from that of the stack with no layer, for an unknown cause. So the zero of these shifts is unsure by about that much, and those from the blank were mostly more negative than the measured ones.", "threshold_shift_of_all_cells_V": {"mean": -0.484, "standard_error": 0.085, "cells": 127, "mean_from_the_stack_with_no_layer": -0.223}, "r2SCAN": {"vacuum_step_hafnia_less_silica_eV": 0.217, "slab_gap_eV": 3.849, "highest_filled_state_shares": {"Si": 0.0, "O": 0.96, "Hf": 0.04, "P": 0.0, "Pr": 0.0}, "lowest_empty_state_shares": {"Si": 0.11, "O": 0.47, "Hf": 0.04, "P": 0.0, "Pr": 0.39}, "threshold_shift_V": -1.458, "largest_force_left_eV_per_angstrom": 0.079, "dopants": {"P": {"effective_coordination_number": 3.93, "oxygen_bond_angstrom": 1.534, "share_of_its_oxygens_on_Si": 0.12, "share_of_its_oxygens_on_Hf": 0.5}, "Pr": {"effective_coordination_number": 5.28, "oxygen_bond_angstrom": 2.424, "share_of_its_oxygens_on_Si": 0.34, "share_of_its_oxygens_on_Hf": 0.75}}, "Si_O_Si_bridges": 41, "oxygens_on_one_Si": 14, "O_O_bonds": 0}, "structure_from_the_learned_potentials": {"cell_angstrom": [10.5, 10.5, 30.0], "elements": "Si Si O O O O Si Si O Si Si Si O O Si O O O O O Si Si Si O Si Si O O Si Si O Si O O O O O Si Si O O O O O O O O O O O Si O Si O O O Si O O O Si O O O O O O O O Si Si O O O O O Hf Hf Hf O O O Hf O O O O O Hf O Hf O Hf O O O O Hf O O Hf O Hf Hf Hf O O Hf Hf O Hf O O O O O Hf O O O O O Hf Hf Hf O Hf O Hf O O O O O O Hf O O O O O Hf O Hf O P O P O O O Pr O O Pr Pr Pr O O O O Pr O O Pr O", "tags": "1110111010001000001010101001111100010000111001100100101001011110011001011121111112121222212121211222122211121122221211122121211222111122222211211111111111111111111111", "positions_angstrom": [[2.923, 8.214, 12.535], [8.158, 1.048, 9.315], [1.516, 5.97, 9.915], [2.651, 1.291, 7.358], [5.832, 6.461, 15.036], [4.35, 7.413, 12.746], [6.815, 10.261, 16.855], [8.625, 1.405, 6.249], [9.705, 6.969, 11.14], [2.862, 2.906, 7.289], [1.826, 6.92, 8.642], [10.411, 3.842, 6.199], [4.083, 4.635, 13.592], [6.499, 3.457, 7.522], [7.624, 4.631, 7.566], [4.256, 3.054, 6.367], [7.015, 5.874, 6.742], [8.949, 10.359, 5.826], [7.508, 1.65, 12.997], [7.37, 8.236, 5.701], [0.243, 0.883, 11.108], [3.783, 0.12, 7.396], [4.083, 3.267, 10.091], [3.461, 9.398, 6.365], [8.252, 7.548, 11.686], [7.291, 8.768, 8.907], [8.755, 1.414, 7.892], [9.629, 3.202, 13.485], [0.491, 3.441, 12.561], [7.115, 3.883, 10.184], [0.405, 2.511, 11.247], [8.049, 3.201, 13.001], [2.096, 7.242, 5.496], [6.136, 8.044, 8.017], [7.091, 1.838, 5.763], [1.814, 3.131, 13.521], [9.135, 4.276, 7.112], [0.604, 6.722, 5.983], [6.324, 7.329, 6.553], [3.176, 3.6, 8.747], [7.372, 0.683, 15.642], [2.646, 9.006, 13.868], [7.296, 2.283, 9.878], [7.843, 4.937, 9.13], [9.776, 2.42, 5.617], [7.448, 8.125, 10.352], [1.614, 8.434, 9.26], [1.421, 3.504, 6.782], [3.222, 7.095, 7.818], [0.524, 4.977, 12.143], [3.409, 7.758, 6.34], [8.639, 8.682, 7.948], [0.687, 6.33, 11.293], [4.869, 7.239, 5.832], [3.29, 9.242, 11.244], [10.0, 7.893, 5.718], [8.78, 8.806, 6.299], [1.486, 0.363, 10.178], [7.026, 10.352, 9.155], [7.907, 3.97, 11.593], [3.377, 3.375, 12.93], [1.661, 7.323, 12.103], [5.5, 4.164, 10.266], [5.224, 0.85, 7.171], [3.758, 9.966, 8.857], [3.144, 3.685, 11.347], [4.499, 1.732, 10.236], [0.204, 5.249, 5.362], [0.657, 6.54, 7.6], [2.487, 9.645, 9.855], [5.748, 2.313, 6.65], [9.333, 0.605, 10.309], [2.591, 9.56, 16.796], [5.086, 1.151, 19.098], [7.959, 2.519, 24.632], [9.179, 1.844, 19.748], [5.958, 1.705, 14.471], [2.244, 4.373, 20.286], [1.989, 7.717, 20.182], [8.385, 4.988, 19.938], [4.235, 4.736, 17.185], [2.709, 6.024, 24.626], [5.088, 7.658, 20.464], [10.401, 2.522, 24.575], [1.312, 0.375, 18.778], [7.961, 6.018, 24.627], [2.702, 9.523, 24.63], [10.354, 7.775, 22.618], [9.106, 7.771, 24.205], [7.242, 6.432, 12.267], [6.519, 9.519, 23.105], [5.544, 2.659, 16.158], [9.106, 0.768, 24.207], [3.045, 1.894, 17.471], [7.632, 4.266, 22.815], [3.628, 8.907, 19.571], [0.608, 8.09, 18.772], [3.853, 0.77, 24.205], [5.105, 0.769, 22.62], [7.634, 0.767, 22.819], [9.466, 3.662, 19.008], [5.105, 7.768, 22.618], [3.853, 7.772, 24.202], [3.855, 4.271, 24.207], [0.241, 0.705, 20.504], [6.425, 9.354, 20.857], [9.057, 9.946, 20.489], [1.269, 6.024, 23.099], [5.592, 5.906, 13.259], [2.596, 5.924, 18.702], [6.519, 6.018, 23.104], [7.633, 7.77, 22.817], [5.105, 4.27, 22.622], [10.356, 0.77, 22.619], [3.573, 6.527, 20.886], [10.402, 6.023, 24.572], [4.722, 2.86, 18.036], [6.772, 2.449, 20.972], [1.348, 2.521, 20.965], [2.383, 7.775, 22.811], [2.384, 0.774, 22.814], [1.235, 9.436, 21.034], [6.518, 2.516, 23.105], [7.345, 0.565, 20.15], [1.266, 9.524, 23.1], [4.374, 2.109, 13.147], [3.594, 0.045, 18.287], [10.397, 9.524, 24.574], [1.27, 2.523, 23.102], [2.708, 2.523, 24.631], [6.486, 6.249, 20.987], [1.054, 6.004, 20.909], [7.502, 0.095, 18.242], [5.188, 10.156, 16.927], [5.144, 9.519, 24.573], [9.106, 4.268, 24.202], [5.15, 2.519, 24.579], [5.152, 6.023, 24.578], [7.954, 9.52, 24.638], [2.384, 4.272, 22.815], [6.975, 3.86, 14.048], [6.346, 4.289, 20.35], [10.356, 4.269, 22.617], [0.744, 9.566, 17.343], [8.417, 8.752, 12.729], [8.443, 7.813, 16.751], [0.161, 0.659, 16.149], [3.836, 6.098, 17.787], [5.476, 10.376, 13.814], [0.186, 0.273, 12.566], [3.455, 7.042, 16.686], [7.005, 4.729, 16.345], [8.458, 6.522, 15.992], [9.656, 8.67, 16.288], [9.227, 10.251, 14.173], [0.974, 2.627, 16.547], [4.404, 8.564, 15.24], [0.954, 3.835, 18.784], [8.322, 7.629, 18.25], [9.264, 3.572, 17.076], [4.206, 3.873, 19.837], [8.99, 7.52, 20.48], [6.58, 3.727, 18.476], [5.083, 6.618, 18.589], [5.394, 0.207, 11.546], [7.2, 8.71, 16.309]]}, "structure_after_r2SCAN": {"cell_angstrom": [10.5, 10.5, 30.0], "elements": "Si Si O O O O Si Si O Si Si Si O O Si O O O O O Si Si Si O Si Si O O Si Si O Si O O O O O Si Si O O O O O O O O O O O Si O Si O O O Si O O O Si O O O O O O O O Si Si O O O O O Hf Hf Hf O O O Hf O O O O O Hf O Hf O Hf O O O O Hf O O Hf O Hf Hf Hf O O Hf Hf O Hf O O O O O Hf O O O O O Hf Hf Hf O Hf O Hf O O O O O O Hf O O O O O Hf O Hf O P O P O O O Pr O O Pr Pr Pr O O O O Pr O O Pr O", "tags": "1110111010001000001010101001111100010000111001100100101001011110011001011121111112121222212121211222122211121122221211122121211222111122222211211111111111111111111111", "positions_angstrom": [[2.95, 8.271, 12.542], [8.153, 1.054, 9.32], [1.529, 5.987, 9.922], [2.651, 1.291, 7.358], [5.907, 6.589, 14.979], [4.395, 7.496, 12.712], [6.949, 10.459, 16.78], [8.625, 1.405, 6.249], [9.742, 7.015, 11.152], [2.862, 2.906, 7.289], [1.826, 6.92, 8.642], [10.411, 3.842, 6.199], [4.121, 4.684, 13.575], [6.499, 3.457, 7.522], [7.624, 4.631, 7.566], [4.256, 3.054, 6.367], [7.015, 5.874, 6.742], [8.949, 10.359, 5.826], [7.519, 1.692, 12.91], [7.37, 8.236, 5.701], [0.264, 0.923, 11.079], [3.783, 0.12, 7.396], [4.088, 3.278, 10.088], [3.461, 9.398, 6.365], [8.286, 7.59, 11.698], [7.291, 8.768, 8.907], [8.755, 1.414, 7.892], [9.66, 3.21, 13.43], [0.528, 3.462, 12.53], [7.114, 3.89, 10.175], [0.445, 2.553, 11.197], [8.087, 3.227, 12.945], [2.096, 7.242, 5.496], [6.136, 8.044, 8.017], [7.091, 1.838, 5.763], [1.849, 3.162, 13.497], [9.135, 4.276, 7.112], [0.604, 6.722, 5.983], [6.324, 7.329, 6.553], [3.176, 3.6, 8.747], [7.489, 0.882, 15.555], [2.699, 9.085, 13.859], [7.287, 2.293, 9.858], [7.843, 4.937, 9.13], [9.776, 2.42, 5.617], [7.475, 8.127, 10.342], [1.619, 8.442, 9.247], [1.421, 3.504, 6.782], [3.222, 7.095, 7.818], [0.554, 5.012, 12.156], [3.409, 7.758, 6.34], [8.639, 8.682, 7.948], [0.716, 6.366, 11.308], [4.869, 7.239, 5.832], [3.295, 9.296, 11.236], [10.0, 7.893, 5.718], [8.78, 8.806, 6.299], [1.481, 0.386, 10.122], [7.026, 10.352, 9.155], [7.953, 4.004, 11.546], [3.408, 3.428, 12.908], [1.706, 7.355, 12.105], [5.505, 4.175, 10.254], [5.224, 0.85, 7.171], [3.758, 9.966, 8.857], [3.157, 3.742, 11.331], [4.484, 1.746, 10.205], [0.204, 5.249, 5.362], [0.657, 6.54, 7.6], [2.483, 9.662, 9.846], [5.748, 2.313, 6.65], [9.343, 0.636, 10.299], [2.76, 9.768, 16.698], [5.245, 1.371, 18.989], [8.149, 2.822, 24.512], [9.309, 2.137, 19.645], [6.005, 1.835, 14.446], [2.368, 4.632, 20.172], [2.155, 8.007, 20.1], [8.546, 5.305, 19.814], [4.453, 4.973, 17.11], [2.899, 6.327, 24.505], [5.262, 7.964, 20.341], [10.591, 2.825, 24.455], [1.349, 0.657, 18.575], [8.151, 6.321, 24.507], [2.892, 9.826, 24.509], [10.544, 8.078, 22.498], [9.296, 8.074, 24.084], [7.282, 6.452, 12.248], [6.709, 9.822, 22.984], [5.64, 2.81, 16.11], [9.296, 1.071, 24.087], [3.176, 2.147, 17.412], [7.822, 4.569, 22.695], [3.779, 9.197, 19.473], [0.764, 8.34, 18.694], [4.043, 1.073, 24.085], [5.295, 1.072, 22.5], [7.824, 1.07, 22.698], [9.566, 3.945, 18.883], [5.295, 8.071, 22.498], [4.043, 8.075, 24.082], [4.045, 4.574, 24.086], [0.376, 0.982, 20.378], [6.61, 9.637, 20.75], [9.211, 10.237, 20.396], [1.459, 6.327, 22.978], [5.614, 5.989, 13.24], [2.763, 6.126, 18.626], [6.709, 6.321, 22.983], [7.823, 8.073, 22.696], [5.295, 4.572, 22.502], [10.546, 1.073, 22.499], [3.759, 6.845, 20.779], [10.592, 6.326, 24.452], [4.85, 3.098, 17.998], [6.928, 2.751, 20.86], [1.518, 2.788, 20.84], [2.573, 8.078, 22.69], [2.574, 1.076, 22.693], [1.425, 9.757, 20.904], [6.708, 2.819, 22.985], [7.498, 0.857, 20.047], [1.456, 9.827, 22.979], [4.402, 2.154, 13.096], [3.738, 0.285, 18.175], [10.587, 9.827, 24.454], [1.46, 2.826, 22.981], [2.898, 2.826, 24.51], [6.668, 6.559, 20.861], [1.231, 6.279, 20.802], [7.649, 0.333, 18.144], [5.322, 10.341, 16.825], [5.334, 9.822, 24.452], [9.296, 4.571, 24.082], [5.34, 2.822, 24.458], [5.342, 6.326, 24.458], [8.144, 9.822, 24.517], [2.574, 4.575, 22.695], [7.03, 3.907, 13.995], [6.486, 4.588, 20.264], [10.546, 4.572, 22.496], [0.891, 9.744, 17.204], [8.43, 8.801, 12.724], [8.561, 8.009, 16.711], [0.254, 0.758, 15.957], [3.977, 6.324, 17.686], [5.538, 10.474, 13.832], [0.239, 0.323, 12.533], [3.498, 7.194, 16.565], [7.119, 4.847, 16.257], [8.532, 6.67, 16.052], [9.793, 8.793, 16.169], [9.271, 10.354, 14.171], [1.056, 2.757, 16.514], [4.521, 8.714, 15.2], [1.049, 4.08, 18.662], [8.452, 7.973, 18.211], [9.353, 3.778, 16.949], [4.348, 4.13, 19.763], [9.12, 7.803, 20.409], [6.729, 3.967, 18.403], [5.207, 6.935, 18.445], [5.372, 0.241, 11.588], [7.345, 8.918, 16.208]]}, "notes_on_the_results": {"known_limit": "Where our DFT code holds a lanthanide's 4f shell in the core, it uses pslibrary's PAW files with an added f projector. That projector was set by agreement with VASP, so a repeat in VASP isn't wholly independent. "}, "run_times": ["melt and quench of 2 cells with the learned potential PET-MAD, 64 runs (166 atoms): 2,110 to 5,185 s each on 4 vCPUs (AMD EPYC, Intel Xeon).", "r²SCAN relaxation in our DFT code, 127 runs (166 atoms): 153 to 1,042 s each on 16 vCPUs (AMD EPYC, Intel Xeon).", "HSE06 single point in our DFT code, 4 runs (166 atoms): 473 to 722 s each on 16 vCPUs (AMD EPYC)."]}